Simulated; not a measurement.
{"formula": "ScWN3", "space_group": "P2_1/m", "property": "Bader charges", "method": {"name": "r²SCAN, with Bader's analysis of the density", "program": "our DFT code", "known_error": "In our tests on over 100 crystals, our DFT code's and VASP's mean charges of an element differed by 0.01 e in the median, and by about 0.3 e at most, in perchlorates, where our DFT code's match a calculation with all the electrons."}, "notes": ["Sites are numbered by element in the order of the structure's list, and are given only where an element's atoms differ by 0.05 e or more.", "A Bader charge is not an oxidation state: in a salt it's usually smaller, and in an alloy it also counts how the atoms share the space.", "Our own script averages the atoms' charges, and gives any maximum of the density on a bond between two like atoms of a non-metal or metalloid to those atoms.", "The values leave out spin–orbit coupling.", "The remaining notes are on the crystal's structure and ground state.", "The gap in r²SCAN is typically 20 to 30% too narrow, by our tests."], "values": {"mean_charges_e": {"Sc": 2.0, "W": 2.56, "N": -1.52}, "charges_of_unlike_sites_e": {"N1": -1.53, "N2": -1.55, "N3": -1.48}, "mean_basin_volumes_Å3": {"Sc": 9.3, "W": 11.3, "N": 16.3}}, "structure": {"cell": {"a": 5.319, "b": 3.466, "c": 7.907, "beta": 107.91}, "sites": [["Sc", "2e", 0.0291, 0.25, 0.3276], ["W", "2e", 0.4823, 0.25, 0.8165], ["N", "2e", 0.2062, 0.25, 0.606], ["N", "2e", 0.6291, 0.25, 0.1129], ["N", "2e", 0.783, 0.25, 0.759]], "relaxed_in": "r²SCAN", "starting_structure": "a calculated one from the Open Quantum Materials Database"}, "ground_state": {"method": "r²SCAN", "program": "our DFT code", "energy_above_hull_meV_per_atom": 4, "magnetic_order": "none"}, "run_times": {"this_property": ["Our DFT code, r²SCAN single point with Bader charges (10 atoms, 280 k-points): 14 s on 4 vCPUs (AMD EPYC)."]}}